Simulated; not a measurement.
{"formula": "PdPt3Te8", "space_group": "C2/m", "property": "band gap", "method": {"name": "HSE06, without phonons or spin–orbit coupling, but for the values that name the coupling", "program": "dft", "known_error": "In our tests HSE06 closed several narrow gaps, of up to 0.3 eV, and an optical one of 0.75 eV. A zero can also be false where the real crystal has a lower symmetry."}, "notes": ["The calculation keeps the crystal's symmetry, so it could miss a gap that needs orbitals or charges to order, or atoms to pair."], "values": {"band_gap_eV": 0.0, "band_gap_with_spin_orbit_eV": 0.0}, "structure": {"cell": {"a": 10.484, "b": 8.088, "c": 8.743, "beta": 126.67}, "sites": [["Pd", "2a", 0, 0, 0], ["Pt", "2b", 0, 0.5, 0], ["Pt", "4f", 0.25, 0.25, 0.5], ["Te", "4i", 0.0355, 0, 0.3398], ["Te", "4i", 0.4615, 0, 0.6654], ["Te", "8j", 0.2122, 0.2501, 0.1669]], "relaxed_in": "r²SCAN+rVV10", "starting_structure": "a calculated one from the Alexandria database"}, "ground_state": {"method": "r²SCAN+rVV10", "program": "dft", "energy_above_hull_meV_per_atom": 1, "band_gap_eV": 0.0, "band_gap_with_spin_orbit_eV": 0.0, "magnetic_order": "none"}, "notes_on_the_results": {"notes": ["When HSE06 is made self-consistent with spin–orbit coupling, there is still no gap."]}, "run_times": {"this_property": ["HSE06 single point with band energies (12 atoms, 48 k-points, bands at 11 k-points): 44 s on 16 vCPUs (AMD EPYC).", "HSE06 single point (12 atoms, 48 k-points): 24 s on 16 vCPUs (AMD EPYC).", "r²SCAN+SOC single point with band energies (12 atoms, 100 k-points, with a search for the band edges over many further k-points): 82 s on 16 vCPUs (AMD EPYC).", "HSE06+SOC single point with band energies (12 atoms, 48 k-points, bands at 4 k-points): 4.3 min on 32 vCPUs (AMD EPYC).", "r²SCAN single point (12 atoms, 36 k-points): 9 s on 4 vCPUs (AMD EPYC).", "r²SCAN single point (12 atoms, 288 k-points): 19 s on 16 vCPUs (AMD EPYC).", "r²SCAN single point with band energies (12 atoms, 150 k-points, bands at 221 k-points): 26 s on 16 vCPUs (AMD EPYC).", "Together these used 3.2 vCPU-hours."]}}